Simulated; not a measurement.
{"reaction": "Nb(NtBu)(NEt2)3 → Nb(NtBu)H(NEt2)2 + EtN=CHMe", "what": "β-Hydride elimination from NEt2 in (tert-butylimido)tris(diethylamido)niobium (TBTDEN), in the gas", "ligands": {"NtBu": "tert-butylimido", "NEt2": "diethylamido"}, "about": "Each species is calculated as one uncharged molecule in vacuum, in its lowest form found, whatever its form in a real solid, liquid or vapour. Molecules are chosen to fill series, and some have never been made.", "series": ["β-Hydride elimination from X in Nb(NtBu)X3, in the gas"], "method": {"program": "The DFT code, in Gaussian basis sets, with all electrons and scalar relativity (X2C).", "structures": "Shapes, conformers and spins were searched with the learned potential OrbMol-v2. The lowest few of each spin were then relaxed in PBE0-D3(BJ), which also gave the harmonic vibrations. That used x2c-TZVPPall on C and H, and the energies' basis on other atoms.", "energies": "Single points on those structures, each with a search for lower electronic states, in x2c-TZVPPall (quadruple zeta from K on) with added diffuse functions, and with no counterpoise correction. Open shells are unrestricted, and so is a singlet where that lowers it. Each species has the spin that is lowest in ωB97M-V, which is the main method. ωB97M(2) is a double hybrid.", "thermal_terms": "An ideal gas at 1 bar, of rigid rotors with PBE0-D3(BJ)'s unscaled harmonic vibrations. The entropy of modes under about 100 cm⁻¹ is damped by Grimme's formula. Only one conformer counts, so entropies and free energies of floppy molecules are rough. All the methods share these terms, and the spin–orbit shift.", "charges_and_bond_orders": "Intrinsic charges and spin populations come from the DFT code's own form of intrinsic atomic orbitals, and bond orders are Wiberg–Mayer indices in similar orbitals.", "spin_orbit_coupling": "Its shift is that of self-consistent two-component PBE0, in a triple-zeta basis with spin–orbit core potentials on heavy atoms. A light degenerate radical has its first-order lowering instead, and a free F, Cl or Br atom has its hydride's shift plus that lowering (an atom's from the DFT code's built-in PBE atom)."}, "check_against_measurements": "This kind of step is unchecked, as the check had no such case. On 16 measured enthalpies of reductive elimination (of H2, CH4, SiH4 or a halogen, mostly from groups 13 and 14), ωB97M-V is off by a mean of 11 kJ/mol (3.7%), and passes the marks that were set beforehand.", "check_of_the_search": "Of 139 random reactions that were searched again, with 2.5 times the effort and other random starts, 0 of 263 species and 2 of 32 saddles came out over 4 kJ/mol lower. The largest fall in a barrier was 41 kJ/mol (13%). The reaction enthalpies moved by a mean of 0.1 kJ/mol (0.04%). That leaves out 1 whose repeat hadn't ended.", "products_less_reactants": {"enthalpy_at_298_K_kJ_per_mol": {"ωB97M-V": 157.9, "PBE0-D3(BJ)": 169.4, "r²SCAN-D4": 160.9, "ωB97M(2)": 161.5}, "agreement": "The 4 values agree on its sign. They span 12 kJ/mol, or 7% of ωB97M-V's.", "its_parts_kJ_per_mol": {"ωB97M-V electronic energy": 176.4, "spin–orbit shift": 0.0, "PBE0-D3(BJ) zero-point energy": -18.2, "heating to 298 K": -0.2}, "PBE0-D3(BJ)_entropy_at_298_K_J_per_mol_K": 196, "ωB97M-V_Gibbs_energy_at_1_bar_kJ_per_mol": {"298 K": 99, "500 K": 56, "700 K": 13}, "D3(BJ)_dispersion's_part_of_PBE0's_value_kJ_per_mol": 34.6}, "barrier": {"path": "One step, in the reactant's spin, in which a hydrogen moves from the ligand's β carbon to the centre, through a four-membered ring. No other mechanism was searched, and one may be faster.", "search": "It's the lowest found in 48 tries with the learned potential OrbMol-v2, refined in PBE0-D3(BJ). It was followed downhill to both sides in PBE0-D3(BJ) too. ", "check_against_measurements": "This reaction counts as unchecked, as the check had too few cases like it. A check on 9 measured activation energies (of β-hydride elimination from alkyls of B, Al and Ga, and of the decay of SiH4, Si2H6 and GeH4) missed its marks, as only 5 gave a saddle in PBE0. With ωB97M-V added for such saddles, 9 of the same cases give one, and ωB97M-V is off by a mean of 10 kJ/mol (6.3%), and most on Si2H6, whose saddle lies under its products. Its changes between like molecules are 83% off, and too few are clear for a verdict.", "notes": ["In enthalpy the saddle lies below the separate products, so parting those takes more than this barrier."], "from_the_separate_reactants_to_the_saddle_without_tunnelling": {"enthalpy_at_298_K_kJ_per_mol": {"ωB97M-V": 157.4, "PBE0-D3(BJ)": 168.1, "r²SCAN-D4": 156.8, "ωB97M(2)": 160.4}, "agreement": "The 4 values agree on its sign. They span 11 kJ/mol, or 7% of ωB97M-V's.", "its_parts_kJ_per_mol": {"ωB97M-V electronic energy": 172.7, "spin–orbit shift": 0.0, "PBE0-D3(BJ) zero-point energy": -13.4, "heating to 298 K": -2.0}, "PBE0-D3(BJ)_entropy_at_298_K_J_per_mol_K": -19, "ωB97M-V_Gibbs_energy_at_1_bar_kJ_per_mol": {"298 K": 163, "500 K": 165, "700 K": 167}, "D3(BJ)_dispersion's_part_of_PBE0's_value_kJ_per_mol": -6.9}, "saddle_in_PBE0-D3(BJ)": {"imaginary_wavenumber_cm⁻¹": 74, "breaking": [{"bond": "C–H", "length_Å": 2.088, "order": 0.11}, {"bond": "Nb–N", "length_Å": 2.452, "order": 0.26}], "forming": [{"bond": "Nb–H", "length_Å": 1.837, "order": 0.65}], "moving_hydrogen's_intrinsic_charge_e": -0.29, "centre's_intrinsic_charge_e": 1.22, "atoms_Å": "Nb 0.000 0.000 0.000; C -3.326 -1.607 -1.592; C -1.895 -1.445 -2.102; C -1.340 -2.811 -2.506; C -1.891 -0.505 -3.308; N -1.072 -0.898 -1.062; H -3.356 -2.294 -0.745; H -3.730 -0.645 -1.270; H -3.970 -2.007 -2.378; H -1.318 -3.477 -1.642; H -0.320 -2.712 -2.881; H -1.955 -3.266 -3.286; H -2.296 0.470 -3.034; H -2.495 -0.916 -4.120; H -0.874 -0.359 -3.676; C -3.534 0.377 1.617; C -2.550 -0.706 1.995; N -1.208 -0.157 2.128; C -0.304 -0.889 2.674; C -0.481 -2.253 3.249; H -3.219 0.869 0.697; H -3.598 1.134 2.400; H -4.529 -0.044 1.464; H -2.548 -1.493 1.232; H -2.855 -1.173 2.939; H 0.652 -0.411 2.880; H 0.773 -1.368 0.951; H -1.125 -2.872 2.627; H -0.946 -2.167 4.237; H 0.483 -2.743 3.367; C -2.305 2.870 -1.255; C -0.811 2.643 -1.074; N -0.444 1.990 0.166; C -0.637 2.813 1.338; C 0.547 2.773 2.286; H -2.835 1.915 -1.268; H -2.717 3.471 -0.441; H -2.511 3.389 -2.194; H -0.437 2.045 -1.911; H -0.293 3.613 -1.146; H -0.790 3.853 1.021; H -1.540 2.523 1.890; H 1.457 3.111 1.785; H 0.717 1.759 2.657; H 0.375 3.409 3.158; C 2.944 2.222 -1.210; C 2.701 0.898 -0.504; N 1.636 0.114 -1.107; C 2.046 -0.642 -2.270; C 2.679 -1.980 -1.921; H 2.047 2.840 -1.158; H 3.194 2.069 -2.261; H 3.769 2.766 -0.745; H 3.626 0.309 -0.466; H 2.451 1.106 0.544; H 1.169 -0.812 -2.897; H 2.748 -0.048 -2.871; H 3.562 -1.850 -1.293; H 1.965 -2.596 -1.373; H 2.985 -2.513 -2.825"}}, "rates": {"method": "Transition-state theory for this one path, with no tunnelling or recrossing. It's capped where the step or its reverse would outrun the collisions of hard spheres 5 Å across. It's the forward rate alone, in the high-pressure limit, so a small molecule at a reactor's pressure can be far slower, and a surface far faster. The rates aren't checked against measurements, and an error of 10 kJ/mol changes one 8-fold at 300 °C. The methods share their entropies, whose error can be tenfold too, and isn't in the spread.", "200 °C": {"log10_of_the_rate_per_s": {"ωB97M-V": -5.2, "PBE0-D3(BJ)": -6.4, "r²SCAN-D4": -5.2, "ωB97M(2)": -5.6}, "spread_across_methods_in_powers_of_ten": 1.2, "in_ωB97M-V": {"set_by": "the saddle", "ΔH_kJ_per_mol": 157, "log10_of_the_prefactor_of_exp(−ΔH/RT)_per_s": 12.1}}, "300 °C": {"log10_of_the_rate_per_s": {"ωB97M-V": -2.0, "PBE0-D3(BJ)": -3.0, "r²SCAN-D4": -2.0, "ωB97M(2)": -2.3}, "spread_across_methods_in_powers_of_ten": 1.0, "in_ωB97M-V": {"set_by": "the saddle", "ΔH_kJ_per_mol": 157, "log10_of_the_prefactor_of_exp(−ΔH/RT)_per_s": 12.3}}, "400 °C": {"log10_of_the_rate_per_s": {"ωB97M-V": 0.2, "PBE0-D3(BJ)": -0.6, "r²SCAN-D4": 0.3, "ωB97M(2)": 0.0}, "spread_across_methods_in_powers_of_ten": 0.9, "in_ωB97M-V": {"set_by": "the saddle", "ΔH_kJ_per_mol": 157, "log10_of_the_prefactor_of_exp(−ΔH/RT)_per_s": 12.4}}}, "species": [{"species": "Nb(NtBu)(NEt2)3", "name": "(tert-butylimido)tris(diethylamido)niobium (TBTDEN)", "formula": "C16H39N4Nb", "spin": "singlet", "starts_relaxed": {"by the learned potential": 84, "by DFT, until clearly higher": 2}, "in_PBE0-D3(BJ)": {"bonds_to_the_centre": [{"ligand": "NtBu", "count": 1, "distances_Å": {"Nb–N": 1.756}, "bond_order": 2.06, "relaxed_force_constant_N_per_m": 684, "ligand's_intrinsic_charge_e": -0.38}, {"ligand": "NEt2", "count": 2, "distances_Å": {"Nb–N": 2.01}, "bond_order": 0.89, "relaxed_force_constant_N_per_m": 281, "ligand's_intrinsic_charge_e": -0.34}, {"ligand": "NEt2", "count": 1, "distances_Å": {"Nb–N": 1.999}, "bond_order": 0.92, "relaxed_force_constant_N_per_m": 300, "ligand's_intrinsic_charge_e": -0.31}], "angles_degrees": {"N–Nb–N": [107, 109, 111, 112]}, "centre's_charge_e": {"intrinsic": 1.34, "Bader": 2.4}, "dipole_moment_D": 1.06, "highest_filled_level_eV": -5.56, "orbital_gap_eV": 5.3, "zero_point_energy_kJ_per_mol": 1424.1, "entropy_at_298_K_J_per_mol_K": 792, "strongest_harmonic_infrared_bands_[cm⁻¹,km/mol]": [[1042, 164], [1317, 358], [3047, 241], [3122, 174], [3131, 310]], "atoms_Å": "Nb 0.000 0.000 0.000; C -3.038 -0.442 -2.545; C -1.797 -1.298 -2.291; C -2.213 -2.700 -1.848; C -0.970 -1.385 -3.575; N -1.001 -0.699 -1.261; H -3.644 -0.365 -1.641; H -2.750 0.565 -2.849; H -3.653 -0.880 -3.335; H -2.800 -2.650 -0.929; H -1.331 -3.312 -1.654; H -2.815 -3.189 -2.618; H -0.642 -0.390 -3.880; H -1.559 -1.821 -4.385; H -0.085 -2.003 -3.419; C -3.060 -0.617 1.594; C -1.850 -1.315 2.183; N -0.602 -0.693 1.788; C 0.426 -0.762 2.806; C 0.957 -2.163 3.068; H -3.014 -0.627 0.505; H -3.099 0.424 1.920; H -3.983 -1.114 1.903; H -1.874 -2.378 1.906; H -1.924 -1.285 3.279; H 0.044 -0.331 3.745; H 1.271 -0.124 2.514; H 1.378 -2.579 2.151; H 0.161 -2.827 3.409; H 1.736 -2.149 3.833; C -2.407 3.020 -0.733; C -0.962 2.733 -1.111; N -0.234 1.984 -0.106; C 0.141 2.742 1.072; C 1.229 3.780 0.836; H -2.945 2.084 -0.570; H -2.478 3.615 0.179; H -2.911 3.574 -1.529; H -0.941 2.158 -2.038; H -0.447 3.678 -1.328; H -0.738 3.230 1.518; H 0.487 2.041 1.844; H 0.905 4.547 0.131; H 2.128 3.313 0.430; H 1.490 4.281 1.770; C 3.725 1.109 -0.741; C 2.913 0.281 0.243; N 1.888 -0.544 -0.366; C 2.371 -1.565 -1.273; C 3.242 -2.623 -0.612; H 3.062 1.724 -1.353; H 4.316 0.479 -1.406; H 4.417 1.766 -0.209; H 3.589 -0.327 0.861; H 2.430 0.971 0.948; H 1.499 -2.046 -1.715; H 2.927 -1.114 -2.107; H 4.164 -2.203 -0.206; H 2.704 -3.109 0.204; H 3.523 -3.387 -1.340"}}, {"species": "Nb(NtBu)H(NEt2)2", "name": "(tert-butylimido)bis(diethylamido)hydridoniobium", "formula": "C12H30N3Nb", "spin": "singlet", "starts_relaxed": {"by the learned potential": 48, "by DFT, until clearly higher": 2}, "in_PBE0-D3(BJ)": {"bonds_to_the_centre": [{"ligand": "NtBu", "count": 1, "distances_Å": {"Nb–N": 1.752}, "bond_order": 2.08, "relaxed_force_constant_N_per_m": 691, "ligand's_intrinsic_charge_e": -0.35}, {"ligand": "H", "count": 1, "distances_Å": {"Nb–H": 1.801}, "bond_order": 0.79, "relaxed_force_constant_N_per_m": 167, "ligand's_intrinsic_charge_e": -0.33}, {"ligand": "NEt2", "count": 1, "distances_Å": {"Nb–N": 1.987}, "bond_order": 1.0, "relaxed_force_constant_N_per_m": 314, "ligand's_intrinsic_charge_e": -0.26}, {"ligand": "NEt2", "count": 1, "distances_Å": {"Nb–N": 1.976}, "bond_order": 0.98, "relaxed_force_constant_N_per_m": 313, "ligand's_intrinsic_charge_e": -0.25}], "angles_degrees": {"H–Nb–N": [102, 106, 108], "N–Nb–N": [109, 113, 118]}, "centre's_charge_e": {"intrinsic": 1.19, "Bader": 2.26}, "dipole_moment_D": 2.55, "highest_filled_level_eV": -6.25, "orbital_gap_eV": 5.73, "zero_point_energy_kJ_per_mol": 1077.9, "entropy_at_298_K_J_per_mol_K": 657, "strongest_harmonic_infrared_bands_[cm⁻¹,km/mol]": [[1315, 369], [1723, 239], [3045, 103], [3125, 158], [3132, 140]], "atoms_Å": "Nb 0.000 0.000 0.000; C -3.645 -1.069 -0.906; C -2.374 -1.918 -0.901; C -2.546 -3.098 0.055; C -2.091 -2.431 -2.313; N -1.268 -1.113 -0.472; H -3.869 -0.714 0.102; H -3.517 -0.204 -1.558; H -4.498 -1.651 -1.262; H -2.728 -2.742 1.070; H -1.650 -3.718 0.065; H -3.393 -3.716 -0.251; H -1.949 -1.592 -2.995; H -2.921 -3.043 -2.675; H -1.183 -3.036 -2.323; H 0.068 1.106 -1.420; C 0.436 3.193 2.314; C 0.255 1.694 2.500; N -0.645 1.099 1.525; C -2.051 1.253 1.870; C -2.535 0.216 2.870; H 0.871 3.405 1.336; H -0.517 3.719 2.374; H 1.094 3.602 3.084; H 1.232 1.204 2.441; H -0.110 1.489 3.515; H -2.220 2.261 2.268; H -2.647 1.184 0.959; H -1.966 0.257 3.801; H -2.422 -0.785 2.449; H -3.588 0.373 3.114; C 3.751 0.325 -0.763; C 2.717 0.204 0.345; N 1.763 -0.876 0.174; C 2.342 -2.196 0.218; C 1.304 -3.293 0.212; H 3.257 0.426 -1.730; H 4.403 -0.548 -0.796; H 4.381 1.202 -0.600; H 3.219 0.122 1.321; H 2.166 1.164 0.377; H 3.022 -2.341 -0.631; H 2.964 -2.281 1.123; H 0.632 -3.200 1.067; H 0.696 -3.242 -0.692; H 1.787 -4.270 0.252"}}, {"species": "EtN=CHMe", "name": "N-ethylethanimine", "formula": "C4H9N", "smiles": "CC=NCC", "spin": "singlet"}], "run_times": ["search over shapes, conformers and spins, with the learned potential OrbMol-v2, 3 runs (14 to 60 atoms): 39 to 2,487 s each on 4 vCPUs (AMD EPYC).", "PBE0-D3(BJ) relaxations and vibrations, in the DFT code (60 atoms): 1,360 s on 32 vCPUs (AMD EPYC).", "single points in four functionals, with PBE0's charges and bond orders, in the DFT code, 2 runs (60 atoms): 446 to 698 s each on 32 vCPUs (AMD EPYC, Intel Xeon).", "PBE0-D3(BJ) relaxations and vibrations, in the DFT code (46 atoms): 1,166 s on 16 vCPUs (AMD EPYC).", "single points in four functionals, with PBE0's charges and bond orders, in the DFT code (46 atoms): 423 s on 16 vCPUs (AMD EPYC).", "PBE0-D3(BJ) relaxations and vibrations, in the DFT code (14 atoms): 23 s on 4 vCPUs (AMD EPYC).", "single points in four functionals, with PBE0's charges and bond orders, in the DFT code (14 atoms): 47 s on 4 vCPUs (AMD EPYC).", "PBE0 single points without and with spin–orbit coupling, in the DFT code, 3 runs (46 to 60 atoms): 65 to 84 s each on 16 vCPUs (AMD EPYC).", "PBE0 single points without and with spin–orbit coupling, in the DFT code (14 atoms): 5 s on 4 vCPUs (AMD EPYC).", "search for the saddle point, with the learned potential OrbMol-v2 (60 atoms): 4,447 s on 4 vCPUs (AMD EPYC).", "PBE0-D3(BJ) saddle search and vibrations, in the DFT code (60 atoms): 1,564 s on 32 vCPUs (AMD EPYC)."]}